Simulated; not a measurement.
{"formula": "Mg4NF5", "space_group": "C2/m", "property": "orbital make-up of the electronic states", "method": {"name": "r²SCAN, with Löwdin's projections of the states", "program": "our DFT code", "known_error": "In our tests on 61 crystals, our DFT code and VASP agreed within 0.05 eV on a centre and 1 point on a share nine times in ten, but another choice of orbitals often changes a share by 10 to 60% of itself, and typically moves a centre by 0.1 eV, or by 0.3 for an early metal's d and 0.7 for a metal's p."}, "notes": ["Our DFT code projects the states on free atoms' orbitals, made orthogonal by Löwdin's method, and our own script averages over energy, so counts and shares are approximate.", "A shell's centre is the mean energy of the middle 80% of its filled states, over all its element's atoms, and its marks are the means around their 10% and 90% points. Its count includes its share of the bonds, so a formally empty shell has one too.", "What a shell has below the lowest energy that is counted, as in the 2s bands of N, O and F, is left out, so its count can be short.", "Energies are from the valence-band top, and states are counted down to −12 eV. A shell may have gaps between its marks, so its centre is a mean and needn't be a level. Weight in a distant band can pull a mark far out, and the centre too.", "The shares of the highest filled and the lowest empty state are means over any states that are degenerate with them. Those within 0.3 eV can differ, since a flatter band nearby can outweigh that state.", "The remaining notes are on the crystal's structure and ground state.", "The gap of a halide in r²SCAN is typically 25 to 35% too narrow, by our tests."], "caution": "Some of these results are doubtful; see the notes after them.", "values": {"filled_shells": {"N 2p": {"electrons_per_atom": 5.2, "centre_eV": -1.58, "lower_mark_eV": -3.1, "upper_mark_eV": -0.7}, "F 2p": {"electrons_per_atom": 5.8, "centre_eV": -6.5, "lower_mark_eV": -7.8, "upper_mark_eV": -5.6}}, "shares_within_0.3_eV_of_the_valence_band_top_percent": {"N 2p": 95, "F 2p": 1, "the rest": 4}, "shares_within_0.3_eV_of_the_conduction_band_bottom_percent": {"N 2p": 1, "F 2p": 1, "the rest": 97}, "shares_of_the_highest_filled_state_percent": {"N 2p": 96, "F 2p": 1, "the rest": 4}, "shares_of_the_lowest_empty_state_percent": {"the rest": 100}}, "structure": {"cell": {"a": 12.768, "b": 3.092, "c": 5.915, "beta": 106.16}, "sites": [["Mg", "4i", 0.1694, 0, 0.1277], ["Mg", "4i", 0.4976, 0, 0.2349], ["N", "2a", 0, 0, 0], ["F", "2c", 0, 0, 0.5], ["F", "4i", 0.3259, 0, 0.1243], ["F", "4i", 0.3325, 0, 0.668]], "relaxed_in": "r²SCAN", "starting_structure": "a calculated one from the Alexandria database"}, "ground_state": {"method": "r²SCAN", "program": "our DFT code", "energy_above_hull_meV_per_atom": 93, "magnetic_order": "none"}, "notes_on_the_results": {"notes": ["The rest of the states lies in shells that aren't named, such as most elements' outer s, or in no orbital, as between the atoms. At the conduction-band bottom it is so large that the named shells are a poor description. Most metals' empty p shells aren't projected on, so their neighbours' counts and shares take in part of that weight."]}, "run_times": {"this_property": ["Our DFT code, r²SCAN single point with density of states (10 atoms, 405 k-points, 3,610-point k-mesh for the density of states): 23 s on 16 vCPUs (AMD EPYC)."]}}